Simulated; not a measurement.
{"formula": "Cu3P2S8", "space_group": "P-3m1", "property": "electric field gradients and quadrupole couplings", "method": {"name": "r²SCAN+rVV10", "program": "dft", "known_error": "In our tests on 74 crystals, none a known magnet or with a U, 83 quadrupole couplings lay typically 10% from the measured ones, but small ones can be far off, and in four salts with nearly degenerate d orbitals Fe's Mössbauer splittings were mostly 1.6 to 3 times too large."}, "notes": ["The gradients are for atoms at rest. Vzz is the tensor's principal value of largest size. A coupling is the size of eQVzz/h, for the isotope's tabulated quadrupole moment Q (Stone, IAEA, INDC(NDS)-0833, 2021). A site's number counts its element's sites in the structure's order.", "The gradients are those of the magnetic state, whose order, uneven filling of the orbitals or slight distortion can give a site a gradient or an asymmetry that the structure's symmetry forbids. Where it makes a site's atoms differ, the largest is given. An NQR line leaves out the hyperfine field of that order, which would split it.", "The remaining notes are on the crystal's structure and ground state.", "r²SCAN+rVV10 can give a metal moments that are too large, or that the real one lacks, and can choose the wrong order."], "caution": "Some of these results are doubtful; see the notes after them.", "values": {"sites": {"Cu": {"Vzz_1e21_V_per_m2": -6.41, "asymmetry": 0.24, "Vzz_axis": "at 87° to its shortest bond (to S)", "isotope": "63Cu", "quadrupole_coupling_size_MHz": 34.1, "highest_NQR_line_MHz": 17.2}, "P": {"Vzz_1e21_V_per_m2": -2.39, "asymmetry": 0.0}, "S1": {"Vzz_1e21_V_per_m2": 17.1, "asymmetry": 0.0, "isotope": "33S", "quadrupole_coupling_size_MHz": 28.7, "highest_NQR_line_MHz": 14.3}, "S2": {"Vzz_1e21_V_per_m2": 13.2, "asymmetry": 0.26, "isotope": "33S", "quadrupole_coupling_size_MHz": 22.2, "highest_NQR_line_MHz": 11.2}}}, "structure": {"cell": {"a": 7.296, "c": 5.901}, "sites": [["Cu", "3e", 0.5, 0, 0], ["P", "2d", "1/3", "2/3", 0.367], ["S", "2d", "1/3", "2/3", 0.7001], ["S", "6i", 0.1855, 0.8145, 0.2136]], "relaxed_in": "r²SCAN+rVV10", "starting_structure": "a calculated one from the Open Quantum Materials Database"}, "ground_state": {"method": "r²SCAN+rVV10", "program": "dft", "energy_above_hull_meV_per_atom": 64, "magnetic_order": "ferromagnetic", "kind_of_order_is_decided_in_this_method": false}, "notes_on_the_results": {"notes": ["By Löwdin's projections, Cu's d orbitals hold 9.56 electrons, and dxy + dx²−y² − (dxz + dyz)/2 − dz² is −0.32, with z along the axis of Vzz. These counts move charge from anions to cations, so they compare only between sites with like neighbours, and to about 0.03 electron. A positive imbalance makes Vzz more positive, but uneven p orbitals, which aren't counted, often outweigh it.", "At P, S1 and S2, a coarser mesh of k-points may change the gradient by up to a quarter, or by 0.04 × 10²¹ V/m² where it is small.", "The remaining notes are on the crystal's structure and ground state.", "The crystal's relaxation moved far from the starting structure.", "The crystal's strongest bonds, judged by their lengths, formed layers before its relaxation, and now form a three-dimensional network.", "The magnetic order is undecided, since the lowest states are too close to rank with confidence.", "The gap depends on the order: in r²SCAN+rVV10 and on the same k-points, another state, with opposed spins and no net moment, has a gap of 0.27 eV.", "The ground state's bands, in r²SCAN+rVV10, touch or overlap only slightly, and that functional can close a real gap."]}, "run_times": {"this_property": ["r²SCAN+rVV10 single point with electric field gradients, 2 runs (13 atoms, spin-polarised): 24 s (432 k-points) and 36 s (825 k-points) on 16 vCPUs (AMD EPYC).", "r²SCAN+rVV10 single point (13 atoms, 480 k-points, spin-polarised): 32 s on 16 vCPUs (AMD EPYC).", "Together these used 25 vCPU-minutes."]}}